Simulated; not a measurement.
{"formula": "Ba3(BO3)P", "space_group": "P6_3/mmc", "property": "surface energy and band edges", "of": {"face": "(0 0 0 1)", "termination": "half a plane of P, with Ba at 1.35 Å beneath it as cut"}, "method": {"name": "r²SCAN on a slab, with HSE06 for the band edges that are marked so", "program": "dft", "known_error": "In our tests on ten faces, ionisation energies were on average 0.4 eV off in HSE06 and 0.8 in r²SCAN, and up to 1.1 and 1.7 too low (MgO), and seven faces' affinities 0.3 and 0.4 eV off on average, and up to 0.9 and 1.2; the surface energy is untested."}, "notes": ["The band edges are the crystal's own, and leave out the face's states in the gap.", "The cut leaves half of one plane on each side, and a face that ends in a whole plane can have very different values.", "The cut breaks 15.2 Ba–P (3.40 to 3.46 Å) bonds per nm², for the two new faces together.", "The slab is bare and stoichiometric. A learned potential (PET-OMat) chose its cut and starting positions, from which r²SCAN relaxed it, with its middle held. A reconstruction may have been missed.", "The remaining notes are on the crystal's structure and ground state.", "The gap in r²SCAN is typically 20 to 30% too narrow, by our tests."], "caution": "Some of these results are doubtful; see the notes after them.", "structure": {"cell": {"a": 5.515, "c": 13.615}, "sites": [["Ba", "2b", 0, 0, 0.25], ["Ba", "4f", "1/3", "2/3", 0.5989], ["B", "2c", "1/3", "2/3", 0.25], ["P", "2a", 0, 0, 0], ["O", "6h", 0.4785, 0.957, 0.25]], "relaxed_in": "r²SCAN", "starting_structure": "a measured one from the Crystallography Open Database", "slab": {"atoms": 64, "thickness_A": 27.2, "surface_cell": {"a": 5.51, "b": 9.55, "gamma": 90.0}}}, "values": {"surface_energy_J_per_m2": 0.87, "ionisation_energy_eV": 4.29, "electron_affinity_eV": 2.53, "ionisation_energy_hse06_eV": 4.59, "electron_affinity_hse06_eV": 2.32, "gap_at_face_eV": 0.31, "filled_surface_states_above_valence_top_eV": 0.84, "empty_surface_states_below_conduction_bottom_eV": 0.6, "tensile_surface_stress_averaged_over_directions_N_per_m": -0.3, "outer_atoms_move_out_from_slab_middle_A": {"P": -0.37}}, "ground_state": {"method": "r²SCAN", "program": "dft", "energy_above_hull_meV_per_atom": 0, "magnetic_order": "none"}, "notes_on_the_results": {"notes": ["Another cut of this face, which the learned potential puts about as low or lower, wasn't calculated to the end or failed a check."]}, "run_times": {"this_property": ["The learned potential PET-OMat, first guess at the structure, which DFT may not use (16 atoms): 9 s on 4 vCPUs (AMD EPYC).", "The learned potential PET-OMat, screening and relaxations of candidate slabs, 4 runs (at most 128 atoms): from 67 s (1 face) to 11 min (13 faces) on 16 vCPUs, summing to 18 min.", "r²SCAN relaxation in a fixed cell, 6 runs (cell with vacuum): from 22 s (32 atoms, 6 k-points, 7 steps) to 1.7 min (80 atoms, 6 k-points, 7 steps) on 16 vCPUs (AMD EPYC), summing to 6.9 min.", "r²SCAN single point, 14 runs: from 11 s (16 atoms, 500 k-points) to 2.5 min (64 atoms, 60 k-points, cell with vacuum) on 16 vCPUs (AMD EPYC), summing to 12 min.", "r²SCAN single point, 7 runs: from 8 s (16 atoms, 32 k-points) to 40 s (32 atoms, 16 k-points, cell with vacuum) on 4 vCPUs (AMD EPYC), summing to 2.9 min.", "r²SCAN single point with band energies, 3 runs (cell with vacuum): from 61 s (64 atoms, 18 k-points, bands at 18 k-points) to 5.0 min (80 atoms, 18 k-points, bands at 22 k-points) on 16 vCPUs (AMD EPYC), summing to 9.3 min.", "r²SCAN single point with band energies (16 atoms, 32 k-points, bands at 1 k-point): 8 s on 4 vCPUs (AMD EPYC).", "HSE06 single point with band energies (16 atoms, 32 k-points, bands at 1 k-point): 22 s on 16 vCPUs (AMD EPYC).", "HSE06 single point (80 atoms, 2 k-points, cell with vacuum): 48 min on 32 vCPUs (AMD EPYC).", "HSE06 single point, 2 runs (6 k-points, cell with vacuum): 6.8 min (32 atoms) and 30 min (48 atoms) on 16 vCPUs (AMD EPYC).", "Together these used 48 vCPU-hours.", "These runs were for 5 cuts of its faces together."]}}